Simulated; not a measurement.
{"formula": "Y3Zn2In", "space_group": "P4/mmm", "property": "a calculation that gave no result", "of": {"calculation": "magnetocrystalline anisotropy", "settings": {"functional": "r2SCAN", "self-consistent": false}}, "method": {"name": "magnetocrystalline anisotropy, for the crystal as relaxed in r²SCAN", "program": "dft"}, "caution": "The crystal's structure or ground state is in some doubt; see the notes after the results.", "structure": {"cell": {"a": 3.568, "c": 11.255}, "sites": [["Y", "1a", 0, 0, 0], ["Y", "2g", 0, 0, 0.3151], ["Zn", "2h", 0.5, 0.5, 0.153], ["In", "1d", 0.5, 0.5, 0.5]], "relaxed_in": "r²SCAN", "starting_structure": "a calculated one from the Alexandria database"}, "ground_state": {"method": "r²SCAN", "program": "dft", "energy_above_hull_meV_per_atom": 17, "magnetic_order": "ferromagnetic", "kind_of_order_is_decided_in_this_method": false}, "notes_on_the_results": {"notes": ["The anisotropy is not settled, since the spins' response to spin–orbit coupling could not be solved.", "The remaining notes are on the crystal's structure and ground state.", "The magnetic order is undecided, since the lowest states are too close to rank with confidence. DFT often gives a metal weak moments that the real one lacks, so this one's may not be real."]}, "run_times": {"this_calculation": ["r²SCAN single point with force-theorem magnetic anisotropy, stopped by an error (6 atoms, 288 k-points, spin-polarised): 29 s on 16 vCPUs (AMD EPYC)."]}}